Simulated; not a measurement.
{"formula": "Pb3Sb2Te2S4", "space_group": "R-3m", "property": "effective masses", "method": {"name": "r²SCAN+rVV10 without spin–orbit coupling or phonons, as the bare bands' conductivity masses, averaged over each edge's carriers at 300 K", "program": "The DFT code and BoltzTraP2 26.3.1", "known_error": "In our tests on two lead chalcogenides, of whose gaps spin–orbit coupling takes much, masses without it were about four times the measured ones or more."}, "notes": ["A carrier's mass is the harmonic mean over directions.", "The distance to the next band is the least at one k-point, among the states within 0.1 eV of the edge.", "Coordinates of k are in the reciprocal axes of the conventional cell.", "The remaining notes are on the crystal's structure and ground state.", "The ground state's two gaps alone don't show whether spin–orbit coupling has inverted the bands.", "Without spin–orbit coupling, the gap in r²SCAN+rVV10 of a compound of Pb, Bi or Po can be far wider than the real one, as it is in PbTe and Bi₂Te₃.", "With spin–orbit coupling a gap in r²SCAN+rVV10 is usually too narrow, unless the bands are inverted, so it needn't be nearer the real one than the gap without."], "caution": "Some of these results are doubtful; see the notes after them.", "values": {"electron_mass_mₑ": 0.15, "electron_masses_by_direction_mₑ": {"in the ab plane": 0.14, "along c": 0.18}, "electron_density_of_states_mass_mₑ": 0.14, "effective_density_of_conduction_states_at_300_K_per_cm3": 1.3e+18, "conduction_bottom_at": "zone-boundary point k = (0, 0, 1.5)", "distance_to_the_next_conduction_band_eV": 0.48, "hole_mass_mₑ": 0.16, "hole_masses_by_direction_mₑ": {"in the ab plane": 0.16, "along c": 0.18}, "hole_density_of_states_mass_mₑ": 0.15, "effective_density_of_valence_states_at_300_K_per_cm3": 1.4e+18, "valence_top_at": "zone-boundary point k = (0, 0, 1.5)", "distance_to_the_next_valence_band_eV": 0.56}, "structure": {"cell": {"a": 4.18, "c": 60.897}, "sites": [["Pb", "3a", 0, 0, 0], ["Pb", "6c", 0, 0, 0.2766], ["Sb", "6c", 0, 0, 0.4456], ["Te", "6c", 0, 0, 0.1927], ["S", "6c", 0, 0, 0.0848], ["S", "6c", 0, 0, 0.3617]], "relaxed_in": "r²SCAN+rVV10", "starting_structure": "a calculated one, made by putting other elements into a structure from the Materials Project or the Crystallography Open Database and relaxing it with the learned potential PET-OMat"}, "ground_state": {"method": "r²SCAN+rVV10", "program": "dft", "energy_above_hull_meV_per_atom": 9, "magnetic_order": "none"}, "notes_on_the_results": {"notes": ["Spin–orbit coupling, which is left out, takes much of HSE06's gap, so the real masses may be far from these, and even several times lighter.", "Spin–orbit coupling may invert these bands, which would make these masses false."]}, "run_times": {"this_property": ["r²SCAN+rVV10 single point with band energies (11 atoms, 49 k-points, bands at 28 k-points): 19 s on 4 vCPUs (Intel Xeon).", "r²SCAN+rVV10 single point with band energies, 5 runs (11 atoms, 49 k-points): from 9 s to 16 s (both of those: bands at 320 k-points) on 16 vCPUs, summing to 56 s.", "BoltzTraP2, band interpolation and Boltzmann transport (11 atoms, 4 bands, 247 irreducible k-points): 7 s on 4 vCPUs (AMD EPYC).", "Together these used 17 vCPU-minutes."]}}